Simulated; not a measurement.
{"formula": "Ba3WN4", "space_group": "Pmn2_1", "property": "spin–orbit splittings at the band edges", "method": {"name": "r²SCAN with spin–orbit coupling", "program": "dft", "known_error": "In our tests on 11 semiconductors with no atom heavier than tellurium, r²SCAN's split-off energies were typically 5% under the measured ones (in Carrier and Wei, arXiv:cond-mat/0403409), while its gaps are usually too narrow, and its spin splittings have had only one test against measurement (Sakano et al., arXiv:1205.3005)."}, "notes": ["The bands, and so the gap, were made self-consistent with spin–orbit coupling, with no atom moved.", "Coordinates of k are in the reciprocal axes of the conventional cell.", "The remaining notes are on the crystal's structure and ground state.", "The gap in r²SCAN is typically 20 to 30% too narrow, by our tests."], "values": {"r²SCAN_gap_without_the_coupling_eV": 1.89, "r²SCAN_gap_with_the_coupling_eV": 1.89, "valence_top_at": "zone-boundary point k = (0, 0.5, 0)", "conduction_bottom_at": "Γ", "valence_spin_splitting_meV": 0, "valence_spin_splitting_coefficient_α_eV_Å": "under 0.05", "conduction_spin_splitting_meV": 0, "conduction_spin_splitting_coefficient_α_eV_Å": "under 0.05"}, "structure": {"cell": {"a": 8.183, "b": 7.237, "c": 6.039}, "sites": [["Ba", "2a", 0, 0.1345, 0], ["Ba", "4b", 0.2407, 0.325, 0.4982], ["W", "2a", 0, 0.8176, 0.4702], ["N", "2a", 0, 0.07, 0.5475], ["N", "2a", 0, 0.8111, 0.1608], ["N", "4b", 0.1936, 0.6962, 0.5581]], "relaxed_in": "r²SCAN", "starting_structure": "a calculated one from the Alexandria database"}, "ground_state": {"method": "r²SCAN", "program": "dft", "energy_above_hull_meV_per_atom": 84, "magnetic_order": "none"}, "notes_on_the_results": {"notes": ["Without the coupling, neither edge is a threefold level that lies clear of the other bands, so no split-off energy is given.", "Spins at the valence edge: the band's two branches lie within 1 meV of each other. Near the zone-boundary point k = (0, 0.5, 0) they have no splitting that is linear in k, or one with a coefficient under 0.05 eV Å. The fit gives about 0.040, which is too small to be resolved here.", "Spins at the conduction edge: the band's two branches lie within 1 meV of each other. Near Γ they have no splitting that is linear in k, or one with a coefficient under 0.05 eV Å. The fit gives about 0.039, which is too small to be resolved here.", "The remaining notes are on the crystal's structure and ground state.", "The crystal lies 84 meV per atom above another structure of this formula, one from the Materials Project in space group Pbca."]}, "run_times": {"this_property": ["r²SCAN+SOC single point with band energies (16 atoms, 36 k-points, with a search for the band edges over many further k-points): 53 s on 16 vCPUs (AMD EPYC)."]}}